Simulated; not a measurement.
{"formula": "Fr5Rb3F8", "space_group": "R-3m", "property": "relaxed structure and formation energy", "method": {"name": "r²SCAN", "program": "dft", "known_error": "On oxides and halides in our tests, it missed measured formation enthalpies by 0.07 eV per atom and volumes by 1% on average."}, "notes": ["A learned potential took the relaxation's first steps, and DFT finished it. No distortion of lower symmetry was looked for, except any that an order of spins or orbitals brings, so the crystal may be unstable against one.", "The values with spin–orbit coupling rest on a further run, with no atom moved. All the others leave it out.", "The hull is built from a list of measured and predicted phases of these elements, in the same method. Most of those were relaxed by a learned potential and then loosely by DFT, which in a few left the potential's cell as it was.", "A label such as Fr1 counts that element's sites, in the structure's order.", "The formation energy is relative to bcc Fr (a calculated form, as the solid has never been made), bcc Rb and F₂ molecules.", "Our list of phases has no other structure of this formula, so none was compared.", "Nearly all the compounds of Fr from which the hull is built are copies of like elements' compounds, so a missing competing phase is likelier than usual.", "Francium has no stable isotope, so this crystal is radioactive.", "The gap of a halide in r²SCAN is typically 25 to 35% too narrow, by our tests.", "With spin–orbit coupling a gap in r²SCAN is usually too narrow, so it needn't be nearer the real one than the gap without."], "structure": {"cell": {"a": 8.45, "c": 20.709}, "sites": [["Fr", "3a", 0, 0, 0], ["Fr", "3b", 0, 0, 0.5], ["Fr", "9d", 0.5, 0, 0.5], ["Rb", "9e", 0.5, 0, 0], ["F", "6c", 0, 0, 0.2569], ["F", "18h", 0.1613, 0.8387, 0.5887]], "relaxed_in": "r²SCAN", "before_relaxation": {"source": "a guess, made by putting other elements into another crystal's structure, with its cell estimated from like compounds, by learned potentials and a fit to DFT's volumes", "space_group": "R-3m", "cell": {"a": 8.484, "c": 20.813}, "sites": [["Fr", "3a", 0, 0, 0], ["Fr", "3b", 0, 0, 0.5], ["Fr", "9d", 0.5, 0, 0.5], ["Rb", "9e", 0.5, 0, 0], ["F", "6c", 0, 0, 0.2545], ["F", "18h", 0.1624, 0.8376, 0.5876]]}}, "values": {"formation_energy_eV_per_atom": -2.787, "energy_above_hull_meV_per_atom": 15, "band_gap_eV": 5.32, "gap_is_direct": true, "least_direct_gap_eV": 5.32, "density_g_per_cm3": 5.93, "volume_Å3_per_atom": 26.68, "magnetic_order": "none", "formation_energy_with_spin_orbit_eV_per_atom": -2.79, "band_gap_with_spin_orbit_eV": 5.06, "least_direct_gap_with_spin_orbit_eV": 5.06, "dimensions_of_bonding": 3, "is_polar": false, "nearest_neighbours_Å": {"Rb–F": 2.89, "Fr–F": 2.99}, "neighbours": {"Fr1": "6 F at 2.99 Å [FrF₆ octahedron, angles 86 to 94°]", "Fr2": "6 F at 2.99 Å [FrF₆ octahedron, angles 86 to 94°]", "Fr3": "6 F (2 at 3.07 and 4 at 3.09 Å) [FrF₆ octahedron, angles 87 to 93°]", "Rb": "6 F (4 at 2.89 and 2 at 2.91 Å) [RbF₆ octahedron, angles 86 to 94°]", "F1": "3 Rb at 2.91 Å and 3 Fr at 3.07 Å", "F2": "2 Rb at 2.89 Å and 4 Fr (2 at 2.99 and 2 at 3.09 Å)"}, "lowest_mixture_of_other_formulas": [{"formula": "FrF", "space_group": "Fm-3m", "share_of_atoms": 0.625, "formation_energy_eV_per_atom": -2.761, "structure_is_by_analogy": true}, {"formula": "RbF", "space_group": "Fm-3m", "share_of_atoms": 0.375, "formation_energy_eV_per_atom": -2.87, "structure_is_from": "the Materials Project"}], "energy_above_that_mixture_meV_per_atom": 15}, "notes_on_the_results": {"notes": ["The relaxed crystal is itself among the listed phases, one built by analogy with a form of Cs₅Rb₃F₈.", "No moments survive from a start with parallel spins.", "The band gap is direct, at Γ. The valence bands are as high at the zone-boundary point k = (0, 0.5, 1), to within 0.01 eV. Here k is in the reciprocal axes of the conventional cell."]}, "run_times": {"relaxation_and_ground_state": ["The learned potential PET-MAD, first guess at the structure, which DFT may not use (16 atoms): 15 s on 4 vCPUs (AMD EPYC).", "r²SCAN single point, 3 runs (16 atoms): from 16 s (16 k-points) to 70 s (3×3×3 k-mesh, spin-polarised) on 4 vCPUs (Intel Xeon), summing to 2.1 min.", "r²SCAN relaxation (16 atoms, 3×3×3 k-mesh, 5 steps): 87 s on 4 vCPUs (Intel Xeon).", "r²SCAN single point with band energies (16 atoms, 3×3×3 k-mesh, bands at 35 k-points): 25 s on 16 vCPUs (Intel Xeon).", "r²SCAN single point with band energies (16 atoms, 3×3×3 k-mesh, bands at 8 k-points): 29 s on 4 vCPUs (Intel Xeon).", "r²SCAN+SOC single point with band energies, 2 runs (16 atoms, 16 k-points): 70 s (bands at 8 k-points) and 8.8 min (with a search for the band edges over many further k-points) on 16 vCPUs (Intel Xeon).", "Together these used 3.1 vCPU-hours."]}}